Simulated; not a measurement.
{"formula": "Sr13Al6Si8O", "space_group": "C2/m", "property": "phonon-limited electrical resistivity", "method": {"name": "An attempt at harmonic phonons and their coupling to the electrons by linear response in PBEsol, without spin–orbit coupling", "program": "dft", "known_error": "In our tests on 16 compounds, which were without spin–orbit coupling, it gave 0.45 to 1.6 times the measured resistivities, and typically 0.75 times."}, "notes": ["It's in PBEsol since the DFT code's linear response in r²SCAN, as we've set it up, could have outlasted the time that we give a run."], "structure": {"cell": {"a": 22.861, "b": 4.833, "c": 17.538, "beta": 125.25}, "sites": [["Sr", "2a", 0, 0, 0], ["Sr", "4i", 0.3056, 0, 0.3523], ["Sr", "4i", 0.3061, 0, 0.1089], ["Sr", "4i", 0.3154, 0, 0.609], ["Sr", "4i", 0.3475, 0, 0.8843], ["Sr", "4i", 0.4974, 0, 0.1402], ["Sr", "4i", 0.4984, 0, 0.3797], ["Al", "4i", 0.0658, 0, 0.3092], ["Al", "4i", 0.0692, 0, 0.5523], ["Al", "4i", 0.0726, 0, 0.7948], ["Si", "4i", 0.13, 0, 0.2338], ["Si", "4i", 0.1325, 0, 0.965], ["Si", "4i", 0.1386, 0, 0.4834], ["Si", "4i", 0.1443, 0, 0.7282], ["O", "2b", 0, 0.5, 0]], "relaxed_in": "r²SCAN", "starting_structure": "a calculated one from the Materials Project"}, "values": {"resistivity_300K_microohm_cm": null}, "ground_state": {"method": "r²SCAN", "program": "dft", "energy_above_hull_meV_per_atom": 5, "magnetic_order": "none"}, "notes_on_the_results": {"notes": ["No value is given. In PBEsol it has an imaginary harmonic phonon, of 6.0i meV at Γ. The crystal may distort, or be held by its atoms' own motion, or the functional may be wrong. In that phonon, O has 80% of the atoms' mean square displacement and Sr 16%. That displacement is 100% in the plane of a and c. Of the mean square motion between O and its nearest neighbours (Sr), nearly all is across the bonds. For the linear response, the crystal was first relaxed again in PBEsol, where its volume is 3.2% smaller."]}, "run_times": {"this_property": ["PBEsol single point (28 atoms, 12 k-points): 15 s on 4 vCPUs (AMD EPYC).", "PBEsol single point (28 atoms, 135 k-points): 20 s on 16 vCPUs (AMD EPYC).", "PBEsol relaxation (28 atoms, 54 k-points, 5 steps): 21 s on 16 vCPUs (AMD EPYC).", "PBEsol DFPT electron–phonon coupling with its ground state, Boltzmann resistivity and Eliashberg equations, stopped early after an imaginary phonon (28 atoms, 24 k-points, 3-point q-mesh): 4.0 min on 60 vCPUs (Intel Xeon).", "Together these used 4.2 vCPU-hours."]}}